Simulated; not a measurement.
{"formula": "YAgTe2", "space_group": "R-3m", "property": "effective masses", "method": {"name": "r²SCAN+rVV10 without spin–orbit coupling or phonons, as the bare bands' conductivity masses, averaged over each edge's carriers at 300 K", "program": "The DFT code and BoltzTraP2 26.3.1", "known_error": "In our tests against HSE06 with spin–orbit coupling, r²SCAN's mean masses were 8% off for the electrons of 12 semiconductors and 13% off for the holes of nine, which were mostly too light."}, "notes": ["A carrier's mass is the harmonic mean over directions.", "The distance to the next band is the least at one k-point, among the states within 0.1 eV of the edge.", "Spin–orbit coupling on its heavy atoms can change the masses markedly.", "Spin–orbit coupling splits a degenerate valence top, and can make the holes' density-of-states mass lighter.", "Coordinates of k are in the reciprocal axes of the conventional cell.", "The remaining notes are on the crystal's structure and ground state.", "r²SCAN+rVV10 puts Cu's and Ag's filled d levels too high, so such a compound's gap is typically 0.6 to 1.1 eV too narrow, and can close.", "With spin–orbit coupling a gap in r²SCAN+rVV10 is usually too narrow, so it needn't be nearer the real one than the gap without."], "values": {"electron_mass_mₑ": 0.35, "electron_masses_by_direction_mₑ": {"in the ab plane": 1.0, "along c": 0.15}, "electron_density_of_states_mass_mₑ": 0.63, "effective_density_of_conduction_states_at_300_K_per_cm3": 1.3e+19, "conduction_bottom_at": "Γ", "distance_to_the_next_conduction_band_eV": 0.96, "hole_mass_mₑ": 0.46, "hole_masses_by_direction_mₑ": {"in the ab plane": 0.39, "along c": 0.71}, "hole_density_of_states_mass_mₑ": 0.73, "effective_density_of_valence_states_at_300_K_per_cm3": 1.6e+19, "valence_top_at": "zone-boundary point k = (0, 0, 1.5)", "distance_to_the_next_valence_band_eV": 0.0}, "structure": {"cell": {"a": 4.444, "c": 25.756}, "sites": [["Ag", "3a", 0, 0, 0], ["Y", "3b", 0, 0, 0.5], ["Te", "6c", 0, 0, 0.1015]], "relaxed_in": "r²SCAN+rVV10", "starting_structure": "a calculated one from the Alexandria database"}, "ground_state": {"method": "r²SCAN+rVV10", "program": "dft", "energy_above_hull_meV_per_atom": 155, "magnetic_order": "none"}, "notes_on_the_results": {"notes": ["Two bands meet at the valence top, to within 5 meV.", "The remaining notes are on the crystal's structure and ground state.", "Another structure of this formula, one from the Materials Project in space group P-42_1m, lies 153 meV per atom below the crystal."]}, "run_times": {"this_property": ["r²SCAN+rVV10 single point with band energies, 4 runs (4 atoms, 64 k-points): from 11 s (bands at 49 k-points) to 27 s (bands at 252 k-points) on 4 vCPUs (Intel Xeon), summing to 77 s.", "r²SCAN+rVV10 single point with band energies, 2 runs (4 atoms, 64 k-points, bands at 320 k-points): 7 to 12 s each on 16 vCPUs (Intel Xeon).", "BoltzTraP2, band interpolation and Boltzmann transport (4 atoms, 3 bands, 726 irreducible k-points): 35 s on 4 vCPUs (Intel Xeon).", "Together these used 13 vCPU-minutes."]}}